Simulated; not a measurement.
{"formula": "LiTi2I6", "space_group": "P-1", "property": "effective masses", "method": {"name": "r²SCAN+U+rVV10 without spin–orbit coupling or phonons, as the bare bands' conductivity masses, averaged over each edge's carriers at 300 K", "program": "The DFT code and BoltzTraP2 26.3.1"}, "notes": ["A carrier's mass is the harmonic mean over directions.", "The distance to the next band is the least at one k-point, among the states within 0.1 eV of the edge.", "The moments are held in their order, which a real crystal may have lost at 300 K. Another order, even of nearly the same energy, can halve or double a heavy mass.", "Values are capped at 50 mₑ. A heavier mass is only rough, and the interpolation's noise can make it far too light.", "These masses can depend strongly on the U, and with the same U two codes differed by a quarter in one of our tests. Real carriers in such a crystal may hop as small polarons, which are left out.", "The remaining notes are on the crystal's structure and ground state.", "In our tests on five chlorides and bromides, the gap in r²SCAN with a U was up to 1.5 eV too narrow.", "r²SCAN+U+rVV10 can choose the wrong magnetic order, or give one to a crystal that really has none.", "With a U, an order of the d orbitals can distort a crystal far more than it really does."], "caution": "Some of these results are doubtful; see the notes after them.", "values": {"electron_mass_mₑ": 29, "electron_masses_by_direction_mₑ": {"along [110]": 11, "at 5° from [101]": "over 50", "at 12° from [1−1−1]": "over 50"}, "electron_mass_within_layers_mₑ": 39, "electron_density_of_states_mass_mₑ": 10, "effective_density_of_conduction_states_at_300_K_per_cm3": 8e+20, "distance_to_the_next_conduction_band_of_its_spin_eV": 0.04, "hole_mass_mₑ": 25, "hole_masses_by_direction_mₑ": {"at 11° from the normal to the ab plane": 15, "at 17° from the normal to the ac plane": 29, "at 12° from a": "over 50"}, "hole_mass_within_layers_mₑ": 22, "hole_density_of_states_mass_mₑ": 8.8, "effective_density_of_valence_states_at_300_K_per_cm3": 6.6e+20, "distance_to_the_next_valence_band_of_its_spin_eV": 0.04}, "structure": {"cell": {"a": 7.275, "b": 8.338, "c": 10.876, "alpha": 100.87, "beta": 96.59, "gamma": 106.92}, "sites": [["Li", "2i", 0.0018, 0.2691, 0.0009], ["Ti", "2i", 0.0007, 0.0849, 0.3226], ["Ti", "2i", 0.0021, 0.5815, 0.3268], ["I", "2i", 0.2319, 0.1974, 0.58], ["I", "2i", 0.2364, 0.7114, 0.5859], ["I", "2i", 0.2413, 0.0398, 0.905], ["I", "2i", 0.2444, 0.8847, 0.256], ["I", "2i", 0.2471, 0.5424, 0.9156], ["I", "2i", 0.2531, 0.3716, 0.2608]], "relaxed_in": "r²SCAN+U+rVV10 (U = 1.4 eV on Ti)", "starting_structure": "a calculated one from the Alexandria database"}, "ground_state": {"method": "r²SCAN+U+rVV10", "program": "dft", "energy_above_hull_meV_per_atom": 15, "magnetic_order": "antiferromagnetic", "kind_of_order_is_decided_in_this_method": false}, "notes_on_the_results": {"notes": ["Electrons: 10.9 mₑ along [110], 130 at 5° from [101] and 250 at 12° from [1−1−1], with a harmonic mean of 29.1. Within the layers the mass runs from 22.2 mₑ at 14° from b to 170 at 17° from the normal to the ab plane, with a harmonic mean of 39.3, or 30.7 with the heavier counted as 50. Their density-of-states mass, with all bands and valleys, is 10.1 mₑ. At the edge's own wavevector, the next band of its spin lies 0.12 eV higher. Among the states within 0.1 eV of the edge, that vertical distance falls to about 0.04 eV.", "Holes: 15.1 mₑ at 11° from the normal to the ab plane, 29.1 at 17° from the normal to the ac plane and 54 at 12° from a, with a harmonic mean of 25.1. Within the layers the mass runs from 16.5 mₑ at 5° from c to 31.5 at 6° from b, with a harmonic mean of 21.7. Their density-of-states mass, with all bands and valleys, is 8.82 mₑ. At the edge's own wavevector, the next band of its spin lies 0.08 eV lower. Among the states within 0.1 eV of the edge, that vertical distance falls to about 0.04 eV.", "The gap of these bands, 0.70 eV, is well under HSE06's, 1.20, but HSE06 can overstate the gaps of such compounds, so either may be the nearer.", "The magnetic cell is twice as large as the crystal's primitive cell. That folds the bands, so the next band can be the same one, brought from another wavevector.", "The remaining notes are on the crystal's structure and ground state.", "The crystal's relaxation began in space group C2/m with 9 atoms in the primitive cell, and didn't keep that symmetry.", "Against the structure on which the magnetic orders were first compared, the lowest one's relaxation shifts atoms by up to 0.15 Å."], "on_the_method": {"known_error": "We have no test on magnets or on bands as narrow as its electrons' and holes', whose masses depend strongly on the functional and the U, and whose real carriers often hop as small polarons."}}, "run_times": {"this_property": ["r²SCAN+U+rVV10 single point with band energies, 7 runs (36 atoms, 96 k-points, spin-polarised): from 2.5 min (bands at 1 k-point) to 9.5 min (bands at 160 k-points) on 16 vCPUs, summing to 40 min.", "BoltzTraP2, band interpolation and Boltzmann transport (36 atoms, 16 bands, 70 irreducible k-points): 4 s on 4 vCPUs (Intel Xeon).", "Together these used 11 vCPU-hours."]}}